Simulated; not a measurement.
{"property": "core-level binding energies and their shifts (XPS)", "surface": "hydroxylated wurtzite ZnO(0001), with 5.6 bridging OH per nm²", "species": "What this step leaves on the surface.", "step": "Surface group's replacement, on hydroxylated wurtzite ZnO(0001), with 5.6 bridging OH per nm²: EtSH replaces a surface OH with SEt, releasing H₂O", "equation": "OH* + EtSH → SEt* + H₂O", "notation": "A star marks what is bound to the surface.", "molecules": ["EtSH, ethanethiol", "H₂O, water"], "series": ["Core levels after a step on several surfaces: EtSH replaces a surface OH with SEt, releasing H₂O, changing the surface", "Core levels after a step on hydroxylated wurtzite ZnO(0001), with 5.6 bridging OH per nm²: HY replaces a surface OH with Y, releasing H₂O, changing the molecule HY"], "slab": "The slab was cut from the bulk crystal, with 4 bilayers, of which the lowest 2 are held. It has one OH for every two top Zn, at places that were sought with the learned potential PET-MAD and ranked in r²SCAN+rVV10. Its back has H on half of the O, which fills its bands. Here its cell has 53 O, 48 Zn, 16 H, 2 C and S in all, on 1.08 nm², which makes 0.92 of the added species per nm². The slab is undoped, so the field of the crystal's spontaneous polarisation isn't screened by carriers.", "definition": "A binding energy is the energy that takes one electron out of that atom's core shell, with the other electrons relaxed and the nuclei held, as in the main line of an X-ray photoelectron spectrum (XPS). It counts from the clean face's vacuum level, with the substrate's own lines held where they are on the clean face, as spectra are aligned in practice. A measured spectrum counts from the sample's Fermi level, and so lies several eV lower, so it's the distances between the lines here, the substrate's included, that compare with one. A shift is this line less the other, so that a positive one is a higher binding energy. Its initial-state part is the change in the depth of the shell's Kohn–Sham level without a hole, and its final-state part is the rest, which is negative where the hole is better screened. Satellites, multiplets and vibrations are left out.", "method": "Plane-wave PAW DFT in VASP 6.6.1, in r²SCAN, HSE06 and PBEsol, all on that one structure, with a cutoff of 450 eV, real-space projectors, Gaussian smearing of 0.05 eV, the Γ point, and the Coulomb kernel cut off across the vacuum. The PAW files are O, Zn, H, C and S_GW. Each energy is the difference of two self-consistent total energies, with and without the hole (ΔSCF). The hole is spherical and has no spin, and the rest of the core is frozen. The runs have no spin. The electron leaves the slab. Our own classical correction turns the thin slab, with a hole in every cell, into a thick solid with one hole. It treats the hole as a charge in a layered dielectric (after Komsa and Pasquarello, Phys. Rev. Lett. 110, 095505, 2013), whose permittivity is the slab's own answer to a field in r²SCAN. With a hole the bands' fillings are held, with few or no empty bands, so VASP's warnings of too few bands and of their order are expected. The energy is minimised until a step gains under 3 meV, or for at most 16 steps (twice, if those still gain over 30), in PBEsol from the ground state's orbitals, and then in each other functional from the last one's. That aims at the state which grows out of the ground state, though where the hole pulls an empty level down, electrons can drift into it. Charges are Bader's, from critic2, and count the hole's own. They're only a rough guide to a shift, since a hole makes its atom's basin swell, and the border between two atoms of one element moves easily. So a species' gain of Bader electrons overstates what the hole draws from the slab, most of all where its atom is bonded to the surface. A bond here is a distance within about 0.4 Å of the sum of two covalent radii.", "scale": "The calculation gives only differences, so each functional is made to match one measured line of each element, which no shift depends on: S 2p3/2 at 170.2 eV in H2S gas (as given by Jolly, 1980); C 1s at 290.84 eV in CH4 gas (as given by Wang and Chong, 2025); Zn 2p3/2 at 1021.8 eV from the Fermi level in zinc (as given by the X-Ray Data Booklet), with HSE06 made to match r²SCAN on ZnMe2 gas instead; O 1s at 539.9 eV in H2O gas (as given by Ozaki et al., 2016). ", "known_errors": "Our lab check was on OH, water and small molecules on oxides, half of them on TiO₂. r²SCAN missed 14 measured shifts between two lines of one element in one sample by 0.30 eV on average, or 11% of their mean size (HSE06 by 0.31 eV and PBEsol by 0.29 eV), and by 1.1 at most, and had the right sign in 14 of the 14 of 0.2 eV or more. It missed 4 distances between lines of unlike elements by 0.34 eV on average, or 0.16% (HSE06 by 0.26 eV and PBEsol by 0.53 eV), and by 0.5 at most. That met our own marks. It had no case like this one, with such a species on this sort of substrate, so these values' errors may be larger. The scale of Zn is set in a metallic crystal, and carries over to other materials less well. On such scales r²SCAN's binding energies of gases were off from measurements by -0.1 to +0.1 eV for Sn, -1.2 to -0.3 eV for Ti, -1.1 to -0.3 eV for Cr, +0.3 to +0.4 eV for Fe and +0.2 to +0.9 eV for Co (at most 0.3%), and no other element was tested. A distance between such a line and another element's has that error too, and shifts between like compounds should be surer. On the molecules by which we chose the PAW files, r²SCAN's shifts differed on average from those of all-electron PySCF, whose whole core relaxes, by 0.29 eV for S (6%; 6 molecules; 0.05 eV in the final-state part alone), 0.05 eV for C (1%; 10 molecules; 0.03 eV in the final-state part alone), 0.14 eV for Zn (6%; 3 molecules; 0.29 eV in the final-state part alone) and 0.03 eV for O (2%; 8 molecules; 0.05 eV in the final-state part alone). In tests on a few insulators and semiconductors, a line moved by 0.03 eV on average and 0.16 at most with the holes twice as far apart, at the same coverage (21 holes, in PBEsol); by 0.03 eV on average and 0.10 at most with a thicker slab (9 holes, in PBEsol); by 0.01 eV on average and 0.08 at most with a finer k-mesh (15 holes, in PBEsol); by 0.03 eV on average and 0.13 at most with a cutoff of 600 eV and exact projectors (9 holes, in r²SCAN). Between our thin slabs of one compound, the distance of the substrate's own lines from each other varies by up to about 0.4 eV (0.7 in SrTiO₃). No shift of a surface species from a free molecule was checked against measurements, and such a one also has the error of the face's vacuum level. The lines are for this coverage, and include the field of the species in the other cells. In three PBEsol tests outside metals, a quarter of the coverage moved a line by 0.14 to 0.37 eV, or 14 to 27% of the species' change to the vacuum level. A line also depends on its structure: bonds 0.02 Å shorter moved one molecule's Hf 4f by 0.22 eV.", "substrate": {"about": "Its own lines are of a hole on one atom near the clean slab's middle, which is only 5 Å under its outermost atoms, moved by their initial-state shifts to the mean of that element's atoms there.", "doubt": "This polar slab has a field of its own, which tilted the inner levels by about 0.14 eV a bilayer in a PBEsol test of one ending. That lowers the top's lines against the substrate's own by roughly 0.2 eV, which isn't taken out, and can be most of a shift.", "binding_energy_eV": {"Zn 2p3/2": {"r²SCAN": 1024.07, "HSE06": 1024.06, "PBEsol": 1024.09}, "O 1s": {"r²SCAN": 533.28, "HSE06": 533.11, "PBEsol": 533.52}}, "standard_deviation_of_those_atoms'_levels_in_r²SCAN_eV": {"Zn": 0.13, "O": 0.07}, "electronic_permittivity_in_the_slab's_middle_in_r²SCAN": 4.6, "change_of_the_vacuum_level_from_the_clean_face's_in_r²SCAN_eV": 0.35}, "lines": [{"line": "S 2p3/2", "atom": "S1", "which_is": "S in C2H5S, bonded to C, and to 2 Zn of the surface", "atoms_like_it_with_itself": 1, "bond_lengths_ang": {"C": [1.83], "surface Zn": [2.4, 2.44]}, "height_over_the_clean_face's_outermost_heavy_atom_ang": 0.6, "binding_energy_eV": {"r²SCAN": 165.4, "HSE06": 165.41, "PBEsol": 165.5}, "shifts": [{"from": "free EtSH's S bonded to H and C", "eV": {"r²SCAN": -3.77, "HSE06": -3.78, "PBEsol": -3.72}, "initial-state_part_in_r²SCAN_eV": -1.42, "final-state_part_in_r²SCAN_eV": -2.35}], "in_r²SCAN": {"bader_charge_without_and_with_the_hole_e": [-0.54, -0.32], "species'_gain_of_bader_electrons_with_the_hole": 0.37, "correction_for_the_hole's_images_already_included_eV": 3.07}}, {"line": "C 1s", "atom": "C2", "which_is": "C in C2H5S, bonded to 2 H, C and S", "atoms_like_it_with_itself": 1, "bond_lengths_ang": {"H": [1.09, 1.09], "C": [1.52], "S": [1.83]}, "height_over_the_clean_face's_outermost_heavy_atom_ang": 1.8, "binding_energy_eV": {"r²SCAN": 288.87, "HSE06": 288.92, "PBEsol": 288.85}, "shifts": [{"from": "free EtSH's C bonded to 2 H, C and S", "eV": {"r²SCAN": -2.67, "HSE06": -2.63, "PBEsol": -2.73}, "initial-state_part_in_r²SCAN_eV": -1.0, "final-state_part_in_r²SCAN_eV": -1.67}], "in_r²SCAN": {"bader_charge_without_and_with_the_hole_e": [-0.06, -1.06], "species'_gain_of_bader_electrons_with_the_hole": 0.25, "correction_for_the_hole's_images_already_included_eV": 3.24}}, {"line": "C 1s", "atom": "C3", "which_is": "C in C2H5S, bonded to 3 H and C", "atoms_like_it_with_itself": 1, "bond_lengths_ang": {"H": [1.09, 1.09, 1.09], "C": [1.52]}, "height_over_the_clean_face's_outermost_heavy_atom_ang": 2.3, "binding_energy_eV": {"r²SCAN": 288.82, "HSE06": 288.86, "PBEsol": 288.77}, "shifts": [{"from": "free EtSH's C bonded to 3 H and C", "eV": {"r²SCAN": -2.08, "HSE06": -2.05, "PBEsol": -2.15}, "initial-state_part_in_r²SCAN_eV": -0.74, "final-state_part_in_r²SCAN_eV": -1.34}], "in_r²SCAN": {"bader_charge_without_and_with_the_hole_e": [0.08, -1.1], "species'_gain_of_bader_electrons_with_the_hole": 0.18, "correction_for_the_hole's_images_already_included_eV": 3.39}}, {"line": "Zn 2p3/2", "atom": "Zn4", "which_is": "surface Zn bonded to 3 O, and to S of the species", "atoms_like_it_with_itself": 2, "bond_lengths_ang": {"O": [1.95, 1.95, 2.01], "species S": [2.4]}, "height_over_the_clean_face's_outermost_heavy_atom_ang": -1.3, "binding_energy_eV": {"r²SCAN": 1024.42, "HSE06": 1024.47, "PBEsol": 1024.4}, "shifts": [{"from": "the substrate's own line", "eV": {"r²SCAN": 0.35, "HSE06": 0.41, "PBEsol": 0.31}, "initial-state_part_in_r²SCAN_eV": 0.5, "final-state_part_in_r²SCAN_eV": -0.15}], "in_r²SCAN": {"bader_charge_without_and_with_the_hole_e": [1.18, 1.72], "correction_for_the_hole's_images_already_included_eV": 2.88}}, {"line": "O 1s", "atom": "O5", "which_is": "surface O bonded to H and 3 Zn", "atoms_like_it_with_itself": 1, "bond_lengths_ang": {"H": [0.96], "Zn": [2.03, 2.23, 2.23]}, "height_over_the_clean_face's_outermost_heavy_atom_ang": 0.0, "binding_energy_eV": {"r²SCAN": 534.49, "HSE06": 534.41, "PBEsol": 534.57}, "shifts": [{"from": "the substrate's own line", "eV": {"r²SCAN": 1.21, "HSE06": 1.29, "PBEsol": 1.05}, "initial-state_part_in_r²SCAN_eV": 0.19, "final-state_part_in_r²SCAN_eV": 1.02}], "in_r²SCAN": {"bader_charge_without_and_with_the_hole_e": [-1.31, -0.84], "correction_for_the_hole's_images_already_included_eV": 2.96}}, {"line": "Zn 2p3/2", "atom": "Zn6", "which_is": "surface Zn bonded to 4 O", "atoms_like_it_with_itself": 3, "bond_lengths_ang": {"O": [1.95, 1.98, 1.98, 2.08]}, "height_over_the_clean_face's_outermost_heavy_atom_ang": -1.3, "binding_energy_eV": {"r²SCAN": 1024.66, "HSE06": 1024.74, "PBEsol": 1024.6}, "shifts": [{"from": "the substrate's own line", "eV": {"r²SCAN": 0.59, "HSE06": 0.68, "PBEsol": 0.51}, "initial-state_part_in_r²SCAN_eV": 0.43, "final-state_part_in_r²SCAN_eV": 0.16}], "in_r²SCAN": {"bader_charge_without_and_with_the_hole_e": [1.28, 1.84], "correction_for_the_hole's_images_already_included_eV": 2.82}}, {"line": "Zn 2p3/2", "atom": "Zn7", "which_is": "surface Zn bonded to 5 O", "atoms_like_it_with_itself": 2, "bond_lengths_ang": {"O": [1.97, 2.02, 2.04, 2.11, 2.23]}, "height_over_the_clean_face's_outermost_heavy_atom_ang": -1.2, "binding_energy_eV": {"r²SCAN": 1024.22, "HSE06": 1024.26, "PBEsol": 1024.18}, "shifts": [{"from": "the substrate's own line", "eV": {"r²SCAN": 0.15, "HSE06": 0.2, "PBEsol": 0.09}, "initial-state_part_in_r²SCAN_eV": -0.19, "final-state_part_in_r²SCAN_eV": 0.34}], "in_r²SCAN": {"bader_charge_without_and_with_the_hole_e": [1.33, 1.91], "correction_for_the_hole's_images_already_included_eV": 2.84}}], "agreement_of_the_functionals": {"shifts_whose_sign_they_agree_on": 6, "shifts_whose_sign_they_disagree_on": 0, "other_shifts_within_0.1_eV_of_zero_in_one_or_more": 1, "their_mean_span": "0.13 eV, or 8% of the shifts' mean size"}, "clean_face's_top_atoms'_binding_energies_in_r²SCAN_eV": ["O bonded to H and 3 Zn, 0.0 Å deep: 534.63", "Zn bonded to 5 O, 1.1 Å deep: 1024.53", "Zn bonded to 4 O, 1.4 Å deep: 1024.38", "O bonded to 4 Zn, 1.7 Å deep: 533.29", "O bonded to 4 Zn, 2.1 Å deep: 533.06"], "structure": {"about": "In Å, with z along the outward normal. The atoms with lines are numbered, and the rest of the species and the slab's nearest atoms follow.", "cell_ang": [[11.174, 0.0, 0.0], [-5.587, 9.677, 0.0], [0.0, 0.0, 24.0]], "atoms": ["S1 0.00 0.00 0.00", "C2 -1.40 0.16 1.16", "C3 -1.53 1.58 1.68", "Zn4 -0.22 1.43 -1.92", "O5 4.30 -0.04 -0.60", "Zn6 2.46 3.37 -1.94", "Zn7 5.37 1.52 -1.79", "H -2.36 1.66 2.39", "H -0.62 1.89 2.19", "H -1.72 2.27 0.86", "H -1.22 -0.54 1.98", "H -2.32 -0.16 0.66", "H 4.14 -0.04 0.35", "O -2.09 1.52 -2.46", "O 3.47 1.78 -2.44", "O 0.63 3.04 -2.61", "O 6.19 -0.04 -2.68", "O 3.54 4.97 -2.40", "O 0.95 -0.04 -2.64", "Zn 2.77 -0.04 -1.93", "O 6.18 3.20 -2.61", "O 1.45 4.62 -0.61", "O 7.11 1.61 -0.60", "Zn 5.37 -1.59 -1.79", "H 7.04 -1.74 0.37", "Zn -0.23 -1.48 -1.92", "H 7.06 1.63 0.36", "Zn 7.96 -0.03 -1.81", "O 7.12 -1.69 -0.59", "O 3.48 -1.85 -2.44", "H 1.34 4.42 0.32", "Zn -0.14 4.73 -1.98", "Zn 7.98 3.09 -1.80", "Zn 3.51 4.86 -4.41", "Zn -2.09 1.55 -4.42", "O 2.58 3.24 -5.08"]}, "run_times": ["the ground state of a slab in VASP, in PBEsol and then r²SCAN and then HSE06, with its answer to a field (120 atoms): 1,298 s on 16 vCPUs (Intel Xeon).", "a core hole of a slab in VASP, in PBEsol and then r²SCAN and then HSE06, 7 runs (120 atoms): 896 to 2,450 s each on 16 vCPUs (AMD EPYC, Intel Xeon)."]}